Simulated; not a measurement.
{"material": "amorphous SiO₂/largely crystalline HfO₂ with an oxide layer of 75% Ac and 25% Ga", "family": "dipole layers between amorphous silica and largely crystalline hafnia", "design": {"dopant": "Ac", "codopant": "Ga", "share": 25}, "added_cations_1e14_per_cm2": {"Ac": 5.44, "Ga": 1.81}, "method": "Learned potentials made this structure. NEP89 quenched the two films, and PET-MAD relaxed them, and then, with every mass set to 25 u, melted the middle of the stack at 5000 K, held it at 3200 K for 4.5 ps, cooled it to 1400 K in 9 ps and then to 100 K, and relaxed it. r²SCAN at 500 eV (PAW, Γ point, dipole correction) then relaxed it for up to 12 steps, towards 0.12 eV/Å. Atoms tagged 0 stayed where the potentials put them, and those tagged 2 moved as one body. The undoped stacks' and crystalline oxides' values were calculated beforehand in the DFT code, with the same PAW files. A threshold shift is the vacuum step of a blank, which is the same stack with a layer of HfO₂, less this stack's.", "check_against_measurements": "This method missed its check: for six elements, differences between mean shifts were 0.32 V off, where 0.25 was allowed and predicting no change gives 0.44. That supports a large change's direction, and not its size. The other quantities are unchecked. No measured shift was compared for Ac. No measured shift was compared for Ga.", "limits": "There is no silicon channel, gate metal or fixed charge, and the layer was put at the interface by hand. The potentials have no explicit long-range electrostatics. PET-MAD's energies favour large dipoles more than r²SCAN's do, so it probably exaggerates differences between layers. The slab's free faces can set its gap. The melt's height is fixed by an assumed volume for each oxide, which the added thickness mostly repeats.", "note": "This is one small glass. Its step scatters from glass to glass by 0.6 to 1.2 V, depending on the layer, so only the mean of many is a prediction. A state's shares are as the DFT code divides it among the atoms, and another division would give other shares.", "zero_of_the_shifts": "The blank only adds HfO₂ to HfO₂, which should shift nothing, yet its vacuum step lies 0.26 ± 0.05 V from that of the stack with no layer, for an unknown cause. So the zero of these shifts is unsure by about that much, and those from the blank were mostly more negative than the measured ones.", "threshold_shift_of_all_cells_V": {"mean": -0.491, "standard_error": 0.072, "cells": 126, "mean_from_the_stack_with_no_layer": -0.238}, "r2SCAN": {"vacuum_step_hafnia_less_silica_eV": -1.573, "slab_gap_eV": 4.306, "highest_filled_state_shares": {"Si": 0.03, "O": 0.95, "Hf": 0.0, "Ac": 0.01, "Ga": 0.0}, "lowest_empty_state_shares": {"Si": 0.0, "O": 0.4, "Hf": 0.6, "Ac": 0.0, "Ga": 0.0}, "threshold_shift_V": -0.519, "largest_force_left_eV_per_angstrom": 0.094, "dopants": {"Ac": {"effective_coordination_number": 5.46, "oxygen_bond_angstrom": 2.552, "share_of_its_oxygens_on_Si": 0.6, "share_of_its_oxygens_on_Hf": 0.43}, "Ga": {"effective_coordination_number": 3.97, "oxygen_bond_angstrom": 1.846, "share_of_its_oxygens_on_Si": 0.62, "share_of_its_oxygens_on_Hf": 0.25}}, "Si_O_Si_bridges": 41, "oxygens_on_one_Si": 15, "O_O_bonds": 0}, "structure_from_the_learned_potentials": {"cell_angstrom": [10.5, 10.5, 30.0], "elements": "Si O Si Si Si O O O O Si O O Si O O O O O Si O O Si O O Si Si O Si O Si O O O O Si O O Si O Si O O O Si Si O Si Si Si O Si O O O Si O O O O O O O O Si O O O O O Si O O O Hf Hf Hf Hf Hf Hf O Hf O Hf O O O O O Hf Hf O O O O Hf O O O Hf O O O O O Hf O O O O Hf Hf Hf Hf O O O O O O O O Hf O Hf O O O Hf O O O O Hf O O O O Hf O Hf O O Hf O O O O Ac O Ac Ga Ac O O Ga Ac O O Ac O O O Ac O", "tags": "11110110001110111110001100100110001001000111100100111100011001000011011112122121111121212221122221111212121121221211221111211221112211222222122211111111111111111111", "positions_angstrom": [[10.043, 6.821, 14.418], [7.867, 1.245, 12.395], [5.635, 8.77, 11.165], [2.317, 7.353, 9.672], [8.864, 7.868, 6.558], [0.116, 1.768, 11.978], [1.831, 7.652, 12.73], [5.533, 2.681, 6.895], [7.373, 4.471, 6.255], [2.384, 2.802, 9.111], [2.614, 10.054, 12.82], [9.197, 3.681, 10.487], [5.479, 4.264, 11.837], [10.433, 10.126, 8.786], [4.784, 10.053, 10.627], [8.623, 1.222, 10.006], [8.968, 8.353, 10.541], [3.359, 1.738, 9.96], [7.933, 7.539, 9.633], [9.747, 3.645, 5.606], [7.304, 3.575, 8.699], [9.928, 2.061, 5.986], [5.75, 5.172, 13.224], [10.295, 6.178, 12.93], [4.35, 5.27, 9.015], [6.373, 3.944, 7.406], [2.454, 8.755, 10.485], [0.784, 9.171, 7.774], [3.167, 4.187, 8.896], [1.299, 5.927, 12.229], [0.929, 4.24, 11.934], [6.188, 0.344, 5.876], [8.029, 0.079, 7.722], [1.421, 7.861, 8.459], [0.116, 3.134, 11.118], [2.064, 2.247, 7.647], [4.922, 0.519, 8.229], [4.789, 1.351, 15.236], [10.311, 8.581, 6.637], [8.949, 4.845, 6.388], [3.718, 6.763, 9.094], [2.464, 5.41, 13.338], [6.816, 9.267, 12.148], [8.534, 4.539, 9.259], [4.767, 0.903, 9.769], [1.906, 10.106, 7.091], [2.13, 1.106, 6.514], [7.47, 2.053, 11.0], [5.07, 1.144, 6.729], [5.334, 5.141, 7.746], [2.903, 8.672, 12.042], [4.436, 8.056, 12.033], [6.072, 1.682, 10.283], [8.04, 5.927, 9.881], [7.746, 10.481, 6.116], [3.649, 1.097, 5.93], [9.071, 6.394, 5.883], [5.179, 5.041, 10.422], [4.282, 3.28, 12.147], [9.815, 1.931, 7.615], [0.899, 1.515, 5.515], [5.063, 0.981, 13.667], [9.45, 4.824, 7.945], [9.256, 0.728, 8.554], [8.181, 7.773, 8.043], [7.981, 8.925, 5.676], [1.618, 6.25, 10.638], [6.975, 3.5, 11.711], [8.751, 1.072, 5.399], [1.916, 5.154, 14.849], [6.372, 7.926, 10.005], [0.972, 2.846, 9.789], [2.112, 9.408, 20.144], [7.071, 9.206, 24.172], [5.629, 7.684, 19.203], [8.821, 6.622, 23.073], [5.318, 1.37, 23.071], [3.576, 5.476, 20.511], [5.318, 6.619, 23.074], [5.949, 5.089, 15.994], [6.93, 4.954, 20.369], [9.247, 2.659, 16.717], [8.792, 2.095, 18.686], [3.416, 1.629, 18.965], [1.817, 0.001, 24.542], [7.499, 3.392, 19.365], [0.074, 5.213, 22.594], [3.289, 5.132, 15.698], [0.07, 9.209, 24.173], [1.818, 6.62, 23.078], [0.066, 10.462, 22.589], [10.196, 3.382, 19.676], [1.742, 6.546, 20.949], [3.567, 10.458, 22.587], [0.07, 3.956, 24.175], [7.07, 2.483, 22.783], [1.817, 2.807, 24.598], [5.387, 6.519, 20.963], [0.638, 2.342, 16.105], [1.835, 3.145, 17.441], [1.326, 8.5, 17.311], [8.82, 8.057, 24.6], [4.948, 4.291, 19.722], [5.318, 10.499, 24.543], [6.946, 10.459, 20.325], [0.07, 7.739, 22.783], [4.979, 9.532, 19.628], [8.782, 5.903, 20.827], [8.817, 10.499, 24.547], [3.642, 0.29, 20.403], [8.82, 1.371, 23.072], [3.57, 9.206, 24.171], [0.174, 10.338, 20.448], [1.819, 8.06, 24.601], [6.953, 6.123, 18.786], [6.428, 8.214, 17.382], [7.071, 10.456, 22.587], [3.568, 7.732, 22.785], [5.397, 1.169, 20.994], [8.844, 0.885, 20.786], [7.34, 8.55, 19.935], [5.784, 8.955, 15.741], [0.069, 2.49, 22.78], [1.573, 2.476, 19.301], [3.6, 6.895, 18.986], [7.07, 7.733, 22.784], [8.816, 5.248, 24.544], [1.634, 7.772, 19.056], [10.212, 8.631, 19.654], [1.734, 1.249, 20.976], [5.319, 2.807, 24.597], [3.565, 5.206, 22.591], [0.134, 5.177, 20.436], [2.099, 4.135, 20.253], [7.067, 5.207, 22.589], [3.568, 2.484, 22.783], [5.317, 5.248, 24.547], [3.568, 3.955, 24.174], [8.821, 2.807, 24.6], [1.816, 1.372, 23.069], [7.463, 0.64, 18.552], [5.32, 8.058, 24.598], [7.069, 3.954, 24.172], [1.819, 5.25, 24.554], [5.98, 2.253, 15.867], [0.954, 6.42, 15.268], [0.937, 0.735, 15.071], [4.452, 3.542, 17.423], [7.208, 9.879, 14.796], [8.815, 7.52, 18.056], [4.797, 5.84, 14.728], [7.59, 4.03, 14.91], [4.499, 10.423, 16.029], [10.064, 8.439, 14.315], [6.635, 0.185, 13.271], [2.552, 2.05, 12.948], [0.177, 0.999, 18.722], [0.283, 6.197, 18.732], [9.681, 9.81, 12.123], [4.56, 7.648, 14.918], [8.819, 6.143, 15.224], [3.422, 2.196, 15.301], [1.944, 9.03, 15.164], [1.024, 3.781, 14.809]]}, "structure_after_r2SCAN": {"cell_angstrom": [10.5, 10.5, 30.0], "elements": "Si O Si Si Si O O O O Si O O Si O O O O O Si O O Si O O Si Si O Si O Si O O O O Si O O Si O Si O O O Si Si O Si Si Si O Si O O O Si O O O O O O O O Si O O O O O Si O O O Hf Hf Hf Hf Hf Hf O Hf O Hf O O O O O Hf Hf O O O O Hf O O O Hf O O O O O Hf O O O O Hf Hf Hf Hf O O O O O O O O Hf O Hf O O O Hf O O O O Hf O O O O Hf O Hf O O Hf O O O O Ac O Ac Ga Ac O O Ga Ac O O Ac O O O Ac O", "tags": "11110110001110111110001100100110001001000111100100111100011001000011011112122121111121212221122221111212121121221211221111211221112211222222122211111111111111111111", "positions_angstrom": [[10.122, 6.861, 14.406], [7.843, 1.259, 12.399], [5.645, 8.768, 11.133], [2.32, 7.354, 9.671], [8.864, 7.868, 6.558], [0.097, 1.798, 12.016], [1.919, 7.601, 12.737], [5.533, 2.681, 6.895], [7.373, 4.471, 6.255], [2.384, 2.802, 9.111], [2.646, 10.035, 12.83], [9.221, 3.695, 10.474], [5.491, 4.267, 11.816], [10.433, 10.126, 8.786], [4.776, 10.042, 10.605], [8.615, 1.234, 9.995], [8.988, 8.334, 10.532], [3.36, 1.738, 9.947], [7.943, 7.535, 9.632], [9.747, 3.645, 5.606], [7.304, 3.575, 8.699], [9.928, 2.061, 5.986], [5.792, 5.202, 13.166], [10.345, 6.224, 12.915], [4.35, 5.27, 9.015], [6.373, 3.944, 7.406], [2.462, 8.748, 10.49], [0.784, 9.171, 7.774], [3.167, 4.187, 8.896], [1.347, 5.932, 12.228], [0.922, 4.254, 11.943], [6.188, 0.344, 5.876], [8.029, 0.079, 7.722], [1.421, 7.861, 8.459], [0.122, 3.142, 11.128], [2.064, 2.247, 7.647], [4.922, 0.519, 8.229], [4.879, 1.369, 15.266], [10.311, 8.581, 6.637], [8.949, 4.845, 6.388], [3.718, 6.763, 9.094], [2.509, 5.349, 13.319], [6.827, 9.292, 12.097], [8.533, 4.54, 9.261], [4.758, 0.901, 9.768], [1.906, 10.106, 7.091], [2.13, 1.106, 6.514], [7.457, 2.039, 10.996], [5.07, 1.144, 6.729], [5.334, 5.141, 7.746], [2.933, 8.662, 12.039], [4.463, 8.037, 11.999], [6.063, 1.68, 10.275], [8.031, 5.922, 9.881], [7.746, 10.481, 6.116], [3.649, 1.097, 5.93], [9.071, 6.394, 5.883], [5.187, 5.039, 10.404], [4.31, 3.275, 12.138], [9.815, 1.931, 7.615], [0.899, 1.515, 5.515], [5.059, 0.994, 13.682], [9.45, 4.824, 7.945], [9.256, 0.728, 8.554], [8.181, 7.773, 8.043], [7.981, 8.925, 5.676], [1.625, 6.24, 10.625], [6.994, 3.506, 11.681], [8.751, 1.072, 5.399], [2.002, 5.179, 14.854], [6.38, 7.929, 9.972], [0.985, 2.834, 9.81], [2.431, 9.576, 20.166], [7.392, 9.326, 24.255], [5.923, 7.826, 19.252], [9.142, 6.742, 23.156], [5.64, 1.49, 23.153], [3.895, 5.619, 20.575], [5.64, 6.74, 23.157], [6.067, 5.125, 15.903], [7.226, 5.108, 20.437], [9.487, 2.729, 16.837], [9.095, 2.233, 18.786], [3.719, 1.769, 19.028], [2.139, 0.121, 24.624], [7.833, 3.522, 19.522], [0.395, 5.334, 22.677], [3.387, 5.215, 15.68], [0.391, 9.329, 24.256], [2.14, 6.74, 23.16], [0.388, 10.583, 22.672], [10.506, 3.504, 19.792], [2.052, 6.688, 21.041], [3.889, 10.578, 22.669], [0.391, 4.077, 24.258], [7.392, 2.603, 22.866], [2.138, 2.927, 24.681], [5.691, 6.666, 21.051], [0.863, 2.375, 16.23], [2.072, 3.272, 17.52], [1.492, 8.553, 17.395], [9.142, 8.178, 24.683], [5.255, 4.454, 19.771], [5.64, 10.619, 24.626], [7.256, 10.578, 20.414], [0.392, 7.859, 22.865], [5.3, 9.668, 19.739], [9.095, 6.052, 20.934], [9.139, 10.62, 24.63], [3.963, 0.449, 20.463], [9.142, 1.491, 23.155], [3.891, 9.326, 24.254], [0.499, 10.482, 20.524], [2.141, 8.18, 24.684], [7.262, 6.266, 18.864], [6.611, 8.321, 17.415], [7.393, 10.576, 22.67], [3.89, 7.853, 22.868], [5.714, 1.308, 21.088], [9.163, 1.002, 20.902], [7.644, 8.682, 19.987], [5.92, 8.956, 15.738], [0.39, 2.611, 22.863], [1.88, 2.625, 19.377], [3.897, 7.045, 19.062], [7.392, 7.853, 22.866], [9.138, 5.369, 24.627], [1.92, 7.898, 19.144], [10.525, 8.767, 19.783], [2.057, 1.397, 21.066], [5.641, 2.927, 24.68], [3.887, 5.326, 22.674], [0.436, 5.306, 20.519], [2.413, 4.289, 20.313], [7.388, 5.327, 22.672], [3.89, 2.604, 22.866], [5.639, 5.368, 24.63], [3.889, 4.075, 24.257], [9.142, 2.928, 24.683], [2.138, 1.492, 23.152], [7.789, 0.759, 18.663], [5.641, 8.178, 24.68], [7.391, 4.075, 24.255], [2.141, 5.37, 24.636], [6.111, 2.256, 15.838], [1.036, 6.447, 15.251], [1.107, 0.798, 15.146], [4.658, 3.672, 17.38], [7.293, 9.849, 14.711], [9.122, 7.686, 18.114], [4.887, 5.875, 14.679], [7.713, 4.067, 14.748], [4.633, 10.418, 16.04], [10.167, 8.481, 14.33], [6.602, 0.182, 13.245], [2.55, 2.08, 13.026], [0.485, 1.134, 18.801], [0.566, 6.324, 18.835], [9.632, 9.815, 12.165], [4.68, 7.683, 14.901], [8.894, 6.184, 15.187], [3.536, 2.243, 15.391], [2.058, 9.035, 15.179], [1.123, 3.8, 14.886]]}, "run_times": ["melt and quench of 2 cells with the learned potential PET-MAD, 64 runs (164 atoms): 3,773 to 7,438 s each on 4 vCPUs (AMD EPYC).", "r²SCAN relaxation, 128 runs (164 atoms): 340 to 8,489 s each on 16 vCPUs (AMD EPYC, Intel Xeon).", "HSE06 single point, 4 runs (164 atoms): 819 to 1,460 s each on 16 vCPUs (AMD EPYC)."]}